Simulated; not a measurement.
{"material": "amorphous Ta₀.₆Hf₀.₄O₂.₃ on GaAs", "family": "amorphous insulators on silicon, germanium and other cubic channels", "design": {"channel": "GaAs", "host": "Ta", "guest": "Hf", "share": 0.4, "nitrogen": 0}, "what": "one periodic stack of amorphous Ta₀.₆Hf₀.₄O₂.₃ and GaAs(001), with two interfaces", "formula": "Ga48Hf15Ta22As40O97", "method": "A stack is periodic, with two abrupt interfaces on GaAs(001), and has no native oxide, interlayer, hydrogen or fixed charge. Both of the channel's faces end in Ga. The insulator has just enough extra anions to take the electrons of the faces' cut bonds. The insulator was melted and quenched between the faces by the learned potential PET-MAD, with every mass set to 25 u, under restraints that keep the channel whole, its back bonds free of anions, the anions apart and the film unpolarised. Then r²SCAN relaxed it for up to about eight steps at one k-point, with the channel's inner planes held, and lined up the two sides by the potentials at their atoms. The insulator's edges are medians over 6 cells of the glass alone, which PET-MAD quenched and r²SCAN relaxed. They are from PBE0 with 1/ε∞ of exact exchange, in one snapshot of PET-MAD's zero-point and 300 K vibrations. The channel's edges are HSE06's at r²SCAN's lattice, with the valence edge raised as spin–orbit coupling raises r²SCAN's. The code is our DFT code, but for the channel's lattice and spin–orbit shift and the glass's ε∞, which are VASP's.", "check_against_measurements": {"summary": "This method failed its check, against internal photoemission from one group on 12 channels and photoemission from seven groups on silicon. Between channels, a change in the insulator's conduction edge over the channel's valence edge was 0.68 eV off (root mean square), where 0.5 was allowed and predicting no change gives 0.70. A change of insulator was 0.69 eV off for electrons, against 0.64, and 0.87 for holes, against 0.92. Without silica, both were about twice as far off as predicting no change. Against internal photoemission, the conduction edges of insulators other than silica lay 0.5 eV too low on silicon, on average, and 0.5 eV too high on germanium. Barriers for holes were 0.7 eV too high on average, and Al₂O₃'s and HfO₂'s on silicon 0.9 to 2.3 eV too high. Nine of the alloy channels weren't compared, SiGe among them. The channel's gap, which the barrier for electrons subtracts, is unchecked, as are the density, the permittivity and the bonds.", "properties": {}}, "caveats": ["The potential feels no long-range field, and it sets where the ions near the interface end up, and so the interface's dipole. Melting eight pairs again in r²SCAN moved their mean barriers by up to 0.7 eV, and the standard errors leave that out.", "A stack has a gap if r²SCAN gives it over 0.3 eV at its one k-point. The others are averaged in, and the mean is unsound if they are the majority.", "By our own rule, a cell is partly crystallised if its cations' strongest Bragg peak is over half a perfect crystal's. Glassy ones have 0.15 to 0.4 of it, and some lie between.", "The hybrid's gaps of these glasses can miss those of real films by about 2 eV either way. Silica's is 9.9 eV against a measured 8.9 (Afanas'ev and Stesmans, 2000)."], "this_stack": {"electron_barrier_ev": 1.163, "hole_barrier_ev": 3.243, "r2scan_gap_at_one_k_point_ev": 1.73}, "mean_of_all_stacks": {"electron_barrier_ev": 1.316, "hole_barrier_ev": 3.085, "percent_with_a_gap": 100.0}, "partly_crystallised": false, "strongest_bragg_peak_of_the_cations": 0.482, "mean_atom_of_the_channel_faces": {"bonds_to_insulator_anions": 2.0, "bonds_to_insulator_cations": 0.062, "bonds_along_the_face": 0.0, "share_with_under_four_bonds": 0.0}, "largest_force_left_ev_angstrom": 0.107, "quench_ps": 13.8, "structure_from_learned_potential": {"lattice_angstrom": [[11.336, 0.0, 0.0], [0.0, 11.336, 0.0], [0.0, 0.0, 32.011]], "sites_fractional": [["Ga", 0.028, 0.0399, 0.4442], ["Ga", 0.2409, 0.2302, 0.4407], ["Ga", 0.9637, 0.4534, 0.4495], ["Ga", 0.2769, 0.7678, 0.444], ["Ga", 0.4781, 0.9869, 0.4336], ["Ga", 0.743, 0.2394, 0.4461], ["Ga", 0.5365, 0.5231, 0.4536], ["Ga", 0.7546, 0.7304, 0.4296], ["As", 0.1179, 0.3707, 0.402], ["As", 0.3686, 0.1241, 0.3928], ["As", 0.1197, 0.871, 0.404], ["As", 0.3827, 0.6169, 0.4045], ["As", 0.6196, 0.3731, 0.4042], ["As", 0.8698, 0.1197, 0.3981], ["As", 0.6253, 0.8706, 0.3947], ["As", 0.8844, 0.5996, 0.3967], ["Ga", 0.9953, 0.2491, 0.355], ["Ga", 0.2409, 0.9927, 0.3543], ["Ga", 0.0029, 0.747, 0.3558], ["Ga", 0.2477, 0.4979, 0.3578], ["Ga", 0.4996, 0.2506, 0.3545], ["Ga", 0.7499, 0.9984, 0.353], ["Ga", 0.4962, 0.7435, 0.3544], ["Ga", 0.7447, 0.4909, 0.3543], ["As", 0.125, 0.125, 0.3099], ["As", 0.375, 0.375, 0.3099], ["As", 0.125, 0.625, 0.3099], ["As", 0.375, 0.875, 0.3099], ["As", 0.625, 0.125, 0.3099], ["As", 0.875, 0.375, 0.3099], ["As", 0.625, 0.625, 0.3099], ["As", 0.875, 0.875, 0.3099], ["Ga", 0.0, 0.0, 0.2656], ["Ga", 0.25, 0.25, 0.2656], ["Ga", 0.0, 0.5, 0.2656], ["Ga", 0.25, 0.75, 0.2656], ["Ga", 0.5, 0.0, 0.2656], ["Ga", 0.75, 0.25, 0.2656], ["Ga", 0.5, 0.5, 0.2656], ["Ga", 0.75, 0.75, 0.2656], ["As", 0.125, 0.375, 0.2213], ["As", 0.375, 0.125, 0.2213], ["As", 0.125, 0.875, 0.2213], ["As", 0.375, 0.625, 0.2213], ["As", 0.625, 0.375, 0.2213], ["As", 0.875, 0.125, 0.2213], ["As", 0.625, 0.875, 0.2213], ["As", 0.875, 0.625, 0.2213], ["Ga", 0.0, 0.25, 0.1771], ["Ga", 0.25, 0.0, 0.1771], ["Ga", 0.0, 0.75, 0.1771], ["Ga", 0.25, 0.5, 0.1771], ["Ga", 0.5, 0.25, 0.1771], ["Ga", 0.75, 0.0, 0.1771], ["Ga", 0.5, 0.75, 0.1771], ["Ga", 0.75, 0.5, 0.1771], ["As", 0.125, 0.125, 0.1328], ["As", 0.375, 0.375, 0.1328], ["As", 0.125, 0.625, 0.1328], ["As", 0.375, 0.875, 0.1328], ["As", 0.625, 0.125, 0.1328], ["As", 0.875, 0.375, 0.1328], ["As", 0.625, 0.625, 0.1328], ["As", 0.875, 0.875, 0.1328], ["Ga", 0.9957, 0.0041, 0.0868], ["Ga", 0.2456, 0.2536, 0.0894], ["Ga", 0.9938, 0.5014, 0.0897], ["Ga", 0.2512, 0.7553, 0.0886], ["Ga", 0.4955, 0.0034, 0.0877], ["Ga", 0.7459, 0.2533, 0.0857], ["Ga", 0.4973, 0.5016, 0.089], ["Ga", 0.7491, 0.7548, 0.0903], ["As", 0.1161, 0.377, 0.0467], ["As", 0.3732, 0.1405, 0.043], ["As", 0.1264, 0.8784, 0.0427], ["As", 0.3762, 0.63, 0.0457], ["As", 0.61, 0.3791, 0.041], ["As", 0.8768, 0.1352, 0.0402], ["As", 0.624, 0.8745, 0.0463], ["As", 0.8698, 0.6283, 0.0463], ["Ga", 0.0195, 0.2505, 0.9951], ["Ga", 0.2274, 0.0358, 0.0031], ["Ga", 0.0216, 0.7224, 0.005], ["Ga", 0.2376, 0.5097, 0.0062], ["Ga", 0.4399, 0.3099, 0.9963], ["Ga", 0.7427, 0.0049, 0.0035], ["Ga", 0.5284, 0.7239, 0.0024], ["Ga", 0.7317, 0.5173, 0.0023], ["O", 0.1616, 0.1068, 0.4619], ["O", 0.6203, 0.1489, 0.8751], ["Ta", 0.3827, 0.6108, 0.8643], ["O", 0.5294, 0.1901, 0.6614], ["O", 0.9979, 0.0229, 0.8187], ["Ta", 0.2191, 0.016, 0.598], ["O", 0.7146, 0.6916, 0.5655], ["O", 0.3833, 0.3359, 0.5704], ["O", 0.4915, 0.5623, 0.5948], ["O", 0.8956, 0.1191, 0.7393], ["O", 0.6825, 0.9811, 0.7849], ["O", 0.127, 0.6074, 0.9782], ["O", 0.4503, 0.8205, 0.9658], ["Ta", 0.8868, 0.4029, 0.9158], ["O", 0.3853, 0.7924, 0.5861], ["O", 0.6886, 0.9254, 0.5259], ["Ta", 0.9007, 0.1265, 0.8667], ["O", 0.3687, 0.0863, 0.7376], ["O", 0.7979, 0.9091, 0.9637], ["Hf", 0.2288, 0.3039, 0.54], ["O", 0.8045, 0.5336, 0.7271], ["Ta", 0.5489, 0.1216, 0.9251], ["O", 0.3701, 0.0183, 0.6281], ["Hf", 0.6161, 0.9818, 0.8455], ["O", 0.8854, 0.6946, 0.6808], ["Ta", 0.6912, 0.756, 0.5138], ["O", 0.2079, 0.1637, 0.5778], ["O", 0.7526, 0.4769, 0.6496], ["O", 0.7028, 0.3783, 0.7847], ["O", 0.9788, 0.7605, 0.9509], ["O", 0.2961, 0.187, 0.8857], ["O", 0.3628, 0.7928, 0.8712], ["O", 0.6304, 0.3494, 0.5938], ["O", 0.7425, 0.7324, 0.8992], ["O", 0.344, 0.443, 0.8592], ["O", 0.2174, 0.615, 0.8806], ["O", 0.0498, 0.1974, 0.8688], ["O", 0.4512, 0.9903, 0.5296], ["O", 0.8117, 0.1539, 0.8134], ["O", 0.8224, 0.7832, 0.4794], ["O", 0.2676, 0.7291, 0.5007], ["O", 0.2986, 0.3107, 0.4853], ["O", 0.834, 0.433, 0.9707], ["Ta", 0.3496, 0.8702, 0.9254], ["Hf", 0.9766, 0.2755, 0.7045], ["O", 0.1819, 0.963, 0.8713], ["O", 0.5821, 0.3944, 0.6961], ["Hf", 0.6505, 0.5618, 0.6993], ["O", 0.7229, 0.1924, 0.5062], ["O", 0.9686, 0.1872, 0.6527], ["Hf", 0.1455, 0.1016, 0.9097], ["O", 0.7918, 0.97, 0.8658], ["O", 0.2875, 0.0147, 0.9476], ["Ta", 0.6354, 0.6103, 0.9048], ["Ta", 0.0797, 0.8815, 0.8316], ["O", 0.2157, 0.7846, 0.9374], ["Hf", 0.6725, 0.2918, 0.6515], ["O", 0.4922, 0.9753, 0.902], ["O", 0.5732, 0.1174, 0.5794], ["Ta", 0.2751, 0.2173, 0.7462], ["O", 0.3891, 0.8798, 0.4635], ["Hf", 0.586, 0.6871, 0.7904], ["O", 0.4602, 0.0153, 0.8123], ["O", 0.9205, 0.3395, 0.766], ["O", 0.4622, 0.2787, 0.81], ["O", 0.0022, 0.4376, 0.6807], ["Ta", 0.6005, 0.0613, 0.5225], ["Ta", 0.9949, 0.4558, 0.5531], ["O", 0.6334, 0.6245, 0.9715], ["Ta", 0.5365, 0.0491, 0.6312], ["O", 0.4803, 0.8396, 0.759], ["O", 0.5967, 0.9735, 0.6917], ["Hf", 0.8613, 0.9801, 0.7761], ["O", 0.5328, 0.4627, 0.5072], ["O", 0.2175, 0.2489, 0.8012], ["Ta", 0.7742, 0.2352, 0.7615], ["Hf", 0.7152, 0.8427, 0.6751], ["O", 0.8848, 0.4358, 0.8499], ["Hf", 0.8622, 0.705, 0.7483], ["O", 0.3623, 0.3476, 0.7341], ["O", 0.0226, 0.7769, 0.8749], ["O", 0.2233, 0.9266, 0.5503], ["O", 0.0079, 0.3148, 0.943], ["O", 0.7414, 0.1275, 0.6376], ["O", 0.6056, 0.8925, 0.6197], ["Ta", 0.8578, 0.4814, 0.7959], ["O", 0.8324, 0.8804, 0.7258], ["O", 0.7915, 0.2847, 0.7022], ["Ta", 0.5145, 0.4271, 0.5639], ["O", 0.8296, 0.2433, 0.8979], ["O", 0.9909, 0.539, 0.9105], ["Ta", 0.8965, 0.2109, 0.5213], ["O", 0.7589, 0.632, 0.7995], ["O", 0.5645, 0.5848, 0.8491], ["O", 0.4619, 0.6193, 0.9161], ["O", 0.4677, 0.2509, 0.9434], ["O", 0.5446, 0.5422, 0.754], ["O", 0.5227, 0.7582, 0.5281], ["Ta", 0.3301, 0.2884, 0.8426], ["Hf", 0.3795, 0.8543, 0.8104], ["O", 0.9477, 0.8232, 0.7919], ["O", 0.6109, 0.1907, 0.7504], ["O", 0.9409, 0.0803, 0.4908], ["O", 0.0497, 0.2931, 0.5233], ["O", 0.7178, 0.4743, 0.9066], ["O", 0.6774, 0.7259, 0.7324], ["O", 0.6449, 0.6463, 0.4668], ["Hf", 0.8671, 0.8586, 0.9137], ["O", 0.8418, 0.9125, 0.6402], ["Hf", 0.5487, 0.7299, 0.5956], ["O", 0.6262, 0.6909, 0.6548], ["O", 0.5704, 0.8165, 0.8354], ["O", 0.974, 0.5845, 0.7778], ["Hf", 0.5321, 0.3643, 0.7564], ["O", 0.5673, 0.0884, 0.4655], ["Ta", 0.8961, 0.0618, 0.6243], ["O", 0.3974, 0.6686, 0.8074], ["O", 0.1185, 0.13, 0.9746], ["O", 0.3317, 0.4124, 0.9778], ["O", 0.9816, 0.5265, 0.5012], ["Ta", 0.0971, 0.6629, 0.9179], ["O", 0.9735, 0.0186, 0.9085], ["O", 0.1555, 0.446, 0.5669], ["Ta", 0.3626, 0.839, 0.5287], ["O", 0.9544, 0.5585, 0.6007], ["O", 0.8713, 0.3493, 0.5629], ["O", 0.8711, 0.3263, 0.4697], ["Hf", 0.5316, 0.0126, 0.7488], ["O", 0.6469, 0.0959, 0.9693], ["O", 0.206, 0.8512, 0.7964], ["O", 0.1421, 0.2125, 0.7147], ["O", 0.8882, 0.103, 0.5685], ["Ta", 0.9007, 0.545, 0.6559], ["O", 0.0733, 0.9944, 0.6221]]}, "structure_after_r2scan": {"lattice_angstrom": [[11.336, 0.0, 0.0], [0.0, 11.336, 0.0], [0.0, 0.0, 32.011]], "sites_fractional": [["Ga", 0.0335, 0.0397, 0.4425], ["Ga", 0.2456, 0.2326, 0.4397], ["Ga", 0.9692, 0.4582, 0.449], ["Ga", 0.2827, 0.7692, 0.4436], ["Ga", 0.4826, 0.9917, 0.4338], ["Ga", 0.75, 0.2418, 0.4456], ["Ga", 0.5443, 0.5253, 0.4528], ["Ga", 0.7588, 0.7328, 0.4273], ["As", 0.1214, 0.373, 0.4018], ["As", 0.3725, 0.1261, 0.3921], ["As", 0.1238, 0.8699, 0.4037], ["As", 0.3869, 0.6172, 0.4044], ["As", 0.6243, 0.3737, 0.4039], ["As", 0.8733, 0.1208, 0.3978], ["As", 0.6276, 0.8732, 0.3948], ["As", 0.8876, 0.6002, 0.3955], ["Ga", 0.9977, 0.2512, 0.355], ["Ga", 0.2431, 0.9937, 0.3544], ["Ga", 0.0048, 0.7487, 0.3555], ["Ga", 0.2499, 0.4995, 0.3575], ["Ga", 0.5027, 0.2526, 0.3541], ["Ga", 0.7515, 0.0004, 0.3527], ["Ga", 0.4978, 0.745, 0.3545], ["Ga", 0.7457, 0.4916, 0.3539], ["As", 0.125, 0.125, 0.3099], ["As", 0.375, 0.375, 0.3099], ["As", 0.125, 0.625, 0.3099], ["As", 0.375, 0.875, 0.3099], ["As", 0.625, 0.125, 0.3099], ["As", 0.875, 0.375, 0.3099], ["As", 0.625, 0.625, 0.3099], ["As", 0.875, 0.875, 0.3099], ["Ga", 0.0, 0.0, 0.2656], ["Ga", 0.25, 0.25, 0.2656], ["Ga", 0.0, 0.5, 0.2656], ["Ga", 0.25, 0.75, 0.2656], ["Ga", 0.5, 0.0, 0.2656], ["Ga", 0.75, 0.25, 0.2656], ["Ga", 0.5, 0.5, 0.2656], ["Ga", 0.75, 0.75, 0.2656], ["As", 0.125, 0.375, 0.2213], ["As", 0.375, 0.125, 0.2213], ["As", 0.125, 0.875, 0.2213], ["As", 0.375, 0.625, 0.2213], ["As", 0.625, 0.375, 0.2213], ["As", 0.875, 0.125, 0.2213], ["As", 0.625, 0.875, 0.2213], ["As", 0.875, 0.625, 0.2213], ["Ga", 0.0, 0.25, 0.1771], ["Ga", 0.25, 0.0, 0.1771], ["Ga", 0.0, 0.75, 0.1771], ["Ga", 0.25, 0.5, 0.1771], ["Ga", 0.5, 0.25, 0.1771], ["Ga", 0.75, 0.0, 0.1771], ["Ga", 0.5, 0.75, 0.1771], ["Ga", 0.75, 0.5, 0.1771], ["As", 0.125, 0.125, 0.1328], ["As", 0.375, 0.375, 0.1328], ["As", 0.125, 0.625, 0.1328], ["As", 0.375, 0.875, 0.1328], ["As", 0.625, 0.125, 0.1328], ["As", 0.875, 0.375, 0.1328], ["As", 0.625, 0.625, 0.1328], ["As", 0.875, 0.875, 0.1328], ["Ga", 0.9935, 0.0052, 0.0856], ["Ga", 0.247, 0.2531, 0.0894], ["Ga", 0.9943, 0.5006, 0.0896], ["Ga", 0.2512, 0.7558, 0.0885], ["Ga", 0.4971, 0.0022, 0.0875], ["Ga", 0.7479, 0.2526, 0.0856], ["Ga", 0.4973, 0.5025, 0.0895], ["Ga", 0.7504, 0.7533, 0.0899], ["As", 0.1156, 0.3744, 0.0464], ["As", 0.382, 0.1467, 0.0432], ["As", 0.1313, 0.8826, 0.0417], ["As", 0.377, 0.6297, 0.0452], ["As", 0.6138, 0.3822, 0.042], ["As", 0.8707, 0.1332, 0.0366], ["As", 0.6239, 0.8706, 0.045], ["As", 0.8738, 0.6288, 0.0452], ["Ga", 0.0254, 0.2447, 0.9938], ["Ga", 0.2424, 0.038, 0.0029], ["Ga", 0.0254, 0.7272, 0.0048], ["Ga", 0.2385, 0.5076, 0.0067], ["Ga", 0.4481, 0.32, 0.996], ["Ga", 0.7231, 0.0091, 0.9992], ["Ga", 0.5308, 0.7187, 0.0012], ["Ga", 0.737, 0.5152, 0.0018], ["O", 0.1708, 0.1031, 0.458], ["O", 0.6097, 0.1415, 0.8813], ["Ta", 0.3899, 0.6013, 0.8625], ["O", 0.5456, 0.1938, 0.66], ["O", 0.019, 0.0264, 0.818], ["Ta", 0.2349, 0.0201, 0.5975], ["O", 0.7285, 0.698, 0.5635], ["O", 0.3961, 0.3433, 0.5687], ["O", 0.5094, 0.5651, 0.5938], ["O", 0.9111, 0.1206, 0.739], ["O", 0.6969, 0.9866, 0.7856], ["O", 0.1335, 0.6135, 0.9781], ["O", 0.4581, 0.8038, 0.9597], ["Ta", 0.8976, 0.4047, 0.9155], ["O", 0.3998, 0.7935, 0.5855], ["O", 0.6978, 0.9306, 0.5211], ["Ta", 0.9212, 0.1284, 0.8655], ["O", 0.3872, 0.0792, 0.7316], ["O", 0.7977, 0.9341, 0.9574], ["Hf", 0.2406, 0.3105, 0.5394], ["O", 0.8206, 0.5371, 0.7246], ["Ta", 0.5056, 0.121, 0.9251], ["O", 0.3867, 0.0216, 0.6272], ["Hf", 0.6248, 0.9876, 0.8475], ["O", 0.8994, 0.6998, 0.6803], ["Ta", 0.7023, 0.7597, 0.5115], ["O", 0.2243, 0.1659, 0.5754], ["O", 0.7676, 0.4792, 0.6485], ["O", 0.7205, 0.382, 0.783], ["O", 0.9787, 0.7645, 0.9508], ["O", 0.3364, 0.1813, 0.8879], ["O", 0.3684, 0.777, 0.8708], ["O", 0.6448, 0.3488, 0.5928], ["O", 0.7451, 0.7403, 0.8992], ["O", 0.34, 0.4387, 0.8497], ["O", 0.2269, 0.6074, 0.885], ["O", 0.0743, 0.1991, 0.8695], ["O", 0.4612, 0.9922, 0.5275], ["O", 0.8315, 0.158, 0.8126], ["O", 0.832, 0.784, 0.4763], ["O", 0.2789, 0.7293, 0.5003], ["O", 0.3055, 0.3131, 0.4841], ["O", 0.833, 0.4268, 0.969], ["Ta", 0.3576, 0.8683, 0.9225], ["Hf", 0.9932, 0.2774, 0.704], ["O", 0.2065, 0.9621, 0.8717], ["O", 0.5984, 0.3969, 0.6955], ["Hf", 0.6647, 0.5653, 0.6983], ["O", 0.7334, 0.1957, 0.5051], ["O", 0.98, 0.1949, 0.651], ["Hf", 0.164, 0.0994, 0.909], ["O", 0.8074, 0.9768, 0.863], ["O", 0.3246, 0.0259, 0.9478], ["Ta", 0.6439, 0.6112, 0.9045], ["Ta", 0.0953, 0.8821, 0.8314], ["O", 0.2137, 0.8, 0.9365], ["Hf", 0.6888, 0.2938, 0.6507], ["O", 0.4831, 0.9632, 0.8924], ["O", 0.5844, 0.1176, 0.5782], ["Ta", 0.2937, 0.2074, 0.7431], ["O", 0.3923, 0.8833, 0.4625], ["Hf", 0.5975, 0.6889, 0.7898], ["O", 0.4745, 0.0205, 0.8096], ["O", 0.9362, 0.3425, 0.7647], ["O", 0.4919, 0.2837, 0.8119], ["O", 0.0178, 0.4389, 0.6805], ["Ta", 0.6094, 0.0661, 0.5206], ["Ta", 0.0064, 0.4621, 0.5523], ["O", 0.6385, 0.621, 0.9701], ["Ta", 0.5529, 0.0513, 0.6307], ["O", 0.494, 0.8398, 0.7592], ["O", 0.6144, 0.9748, 0.6907], ["Hf", 0.8759, 0.9832, 0.7771], ["O", 0.5491, 0.4635, 0.5064], ["O", 0.2497, 0.2195, 0.8003], ["Ta", 0.7891, 0.2368, 0.7604], ["Hf", 0.7323, 0.8448, 0.6742], ["O", 0.9044, 0.4348, 0.8486], ["Hf", 0.8763, 0.7082, 0.7479], ["O", 0.3798, 0.3412, 0.735], ["O", 0.0368, 0.7784, 0.8741], ["O", 0.2355, 0.9287, 0.5503], ["O", 0.0181, 0.3181, 0.943], ["O", 0.7554, 0.1295, 0.6364], ["O", 0.6227, 0.8947, 0.6184], ["Ta", 0.8746, 0.4833, 0.7953], ["O", 0.8449, 0.8838, 0.7268], ["O", 0.8072, 0.285, 0.7014], ["Ta", 0.5306, 0.4296, 0.5631], ["O", 0.8452, 0.2423, 0.8958], ["O", 0.994, 0.5446, 0.9115], ["Ta", 0.9077, 0.2171, 0.5202], ["O", 0.7725, 0.6314, 0.798], ["O", 0.5741, 0.5895, 0.8479], ["O", 0.4688, 0.594, 0.9137], ["O", 0.4948, 0.2746, 0.9437], ["O", 0.5591, 0.5442, 0.7529], ["O", 0.5342, 0.7628, 0.5264], ["Ta", 0.3551, 0.279, 0.841], ["Hf", 0.3969, 0.8552, 0.8125], ["O", 0.965, 0.8265, 0.7916], ["O", 0.6265, 0.1936, 0.749], ["O", 0.9516, 0.0881, 0.4894], ["O", 0.061, 0.2993, 0.5217], ["O", 0.7333, 0.481, 0.9028], ["O", 0.6918, 0.728, 0.7314], ["O", 0.6512, 0.6495, 0.4649], ["Hf", 0.8739, 0.863, 0.9126], ["O", 0.8585, 0.9169, 0.6398], ["Hf", 0.564, 0.7334, 0.5941], ["O", 0.6417, 0.6938, 0.6536], ["O", 0.5813, 0.8207, 0.8341], ["O", 0.989, 0.5878, 0.7765], ["Hf", 0.5484, 0.3672, 0.7555], ["O", 0.5734, 0.097, 0.464], ["Ta", 0.9125, 0.066, 0.623], ["O", 0.4102, 0.6692, 0.8062], ["O", 0.1317, 0.1265, 0.9725], ["O", 0.3277, 0.4077, 0.9773], ["O", 0.9878, 0.5323, 0.5006], ["Ta", 0.1055, 0.6659, 0.9189], ["O", 0.9942, 0.0169, 0.906], ["O", 0.1681, 0.4541, 0.5648], ["Ta", 0.3731, 0.8407, 0.5281], ["O", 0.9682, 0.5606, 0.6013], ["O", 0.8843, 0.3536, 0.5622], ["O", 0.8779, 0.3305, 0.4686], ["Hf", 0.5487, 0.01, 0.7484], ["O", 0.5946, 0.0669, 0.9689], ["O", 0.2223, 0.8507, 0.7972], ["O", 0.1575, 0.2133, 0.7131], ["O", 0.9009, 0.1073, 0.5675], ["Ta", 0.9151, 0.5475, 0.6566], ["O", 0.0882, 0.0023, 0.6217]]}, "definitions": "The barrier for holes is the channel's valence edge less the insulator's, and that for electrons is the insulator's conduction edge less the channel's. By our own rule, the glass's valence edge passes over one filled level for every 20 anions, which in oxides usually puts it 0.2 to 0.7 eV under the highest, and with nitrogen can put it further. Its conduction edge passes over up to as many empty levels that are spread over fewer than ten atoms.", "run_times": ["r²SCAN and HSE06 on the channel's crystal in our DFT code (8 atoms): 46 s on 16 vCPUs (Intel Xeon).", "melt, quench and vibrations of the glass with PET-MAD, 6 runs (99 atoms): 2,014 to 2,420 s each on 4 vCPUs (AMD EPYC).", "r²SCAN relaxation of the glass in our DFT code, 6 runs (99 atoms): 110 to 450 s each on 16 vCPUs (AMD EPYC, Intel Xeon).", "levels of the glass in our DFT code, once with HSE06 and twice with dielectric-dependent PBE0, 6 runs (99 atoms): 310 to 580 s each on 16 vCPUs (AMD EPYC, Intel Xeon).", "melt and quench of the insulator on the channel with PET-MAD, 10 runs (222 atoms): 1,087 to 1,449 s each on 16 vCPUs (AMD EPYC).", "r²SCAN relaxation of the stack in our DFT code, 10 runs (222 atoms): 251 to 593 s each on 16 vCPUs (AMD EPYC, Intel Xeon)."]}